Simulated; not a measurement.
{"formula": "GaCr2V2Se8", "space_group": "Imm2", "property": "plasma frequency and Fermi velocity", "method": {"name": "r²SCAN", "program": "The DFT code and BoltzTraP2 26.3.1", "known_error": "In our tests on 28 metals, its plasma frequencies missed the measured ones by 13% in the median and were mostly too high, most of all in the magnets Fe and FeSn, at 1.7 and 2.6 times the measured."}, "notes": ["BoltzTraP2 interpolated the bands from 298 irreducible k-points. The sums over the Fermi surface are at 300 K, without spin–orbit coupling. The plasma frequency is Drude's, unscreened. All electrons are taken to have one mean free path λ, which isn't calculated. Correlations that make electrons heavier are left out.", "These are the figures of the magnetic order that is given, and can change much with that order.", "The remaining notes are on the crystal's structure and ground state.", "r²SCAN can give a metal moments that are too large, or that the real one lacks, and can choose the wrong order."], "caution": "Some of these results are doubtful; see the notes after them.", "values": {"plasma_frequency_eV": 0.31, "rms_fermi_velocity_1e5_m_per_s": 1.05, "resistivity_times_mean_free_path_1e-16_ohm_m2": 589, "lowest_plasma_frequency_eV": 0.22, "highest_plasma_frequency_eV": 0.38, "resistivity_times_mean_free_path_along_best_axis_1e-16_ohm_m2": 376, "resistivity_times_mean_free_path_along_worst_axis_1e-16_ohm_m2": null, "spin_polarisation_of_current_percent": 86}, "structure": {"cell": {"a": 7.312, "b": 7.364, "c": 10.353}, "sites": [["Ga", "2a", 0, 0, 0], ["Cr", "4d", 0, 0.2342, 0.3755], ["V", "4c", 0.2161, 0, 0.6052], ["Se", "4c", 0.2426, 0, 0.3696], ["Se", "4c", 0.2663, 0, 0.861], ["Se", "4d", 0, 0.2511, 0.6186], ["Se", "4d", 0, 0.275, 0.1296]], "relaxed_in": "r²SCAN", "starting_structure": "a calculated one from the Materials Project"}, "ground_state": {"method": "r²SCAN", "program": "dft", "energy_above_hull_meV_per_atom": 9, "magnetic_order": "ferromagnetic"}, "notes_on_the_results": {"notes": ["The plasma frequency is 0.38 eV along a, 0.33 along c and 0.22 along b, with a root mean square of 0.31.", "The resistivity times λ is 376 × 10⁻¹⁶ Ω m² along a, 653 along c and 1100 along b, with a harmonic mean of 589. A product of over 999 isn't given as a value, since it is only rough, and the k-mesh's noise can make it far too low.", "The mean plasma frequency is 0.30 eV for the majority spin and 0.08 eV for the minority spin, which add in squares. In these sums the two spins have 0.07 and 0.00 states per eV and atom. With one relaxation time, the current's spin polarisation is 86%, in favour of the majority spin.", "In this method it has few carriers, whose number rests on a slight overlap of the bands, so these figures are only rough.", "The remaining notes are on the crystal's structure and ground state.", "The ground state's bands, in r²SCAN, touch or overlap only slightly, and that functional can close a real gap."]}, "run_times": {"this_property": ["r²SCAN single point with band energies, 5 runs (13 atoms, 384 k-points, spin-polarised): from 52 s (bands at 58 k-points) to 2.3 min (bands at 320 k-points) on 16 vCPUs (AMD EPYC), summing to 7.8 min.", "BoltzTraP2, band interpolation and Boltzmann transport, 3 runs (13 atoms, 8 bands): from 3 s (58 irreducible k-points) to 4 s (298 irreducible k-points) on 4 vCPUs (AMD EPYC), summing to 10 s.", "Together these used 2.1 vCPU-hours."]}}